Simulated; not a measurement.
{"formula": "VNi14Ga", "space_group": "P4/mmm", "property": "plasma frequency and Fermi velocity", "method": {"name": "r²SCAN", "program": "The DFT code and BoltzTraP2 26.3.1", "known_error": "In our tests on 28 metals, its plasma frequencies missed the measured ones by 13% in the median and were mostly too high, most of all in the magnets Fe and FeSn, at 1.7 and 2.6 times the measured."}, "notes": ["BoltzTraP2 interpolated the bands from 280 irreducible k-points. The sums over the Fermi surface are at 300 K, without spin–orbit coupling. The plasma frequency is Drude's, unscreened. All electrons are taken to have one mean free path λ, which isn't calculated. Correlations that make electrons heavier are left out.", "These are the figures of the magnetic order that is given, and can change much with that order.", "The remaining notes are on the crystal's structure and ground state.", "r²SCAN can give a metal moments that are too large, or that the real one lacks, and can choose the wrong order."], "values": {"plasma_frequency_eV": 3.07, "rms_fermi_velocity_1e5_m_per_s": 1.92, "resistivity_times_mean_free_path_1e-16_ohm_m2": 13.8, "lowest_plasma_frequency_eV": 2.62, "highest_plasma_frequency_eV": 3.28, "resistivity_times_mean_free_path_along_best_axis_1e-16_ohm_m2": 12.9, "resistivity_times_mean_free_path_along_worst_axis_1e-16_ohm_m2": 16.3, "spin_polarisation_of_current_percent": 45}, "structure": {"cell": {"a": 4.962, "c": 6.991}, "sites": [["V", "1a", 0, 0, 0], ["Ni", "1b", 0, 0, 0.5], ["Ni", "1d", 0.5, 0.5, 0.5], ["Ni", "2e", 0, 0.5, 0.5], ["Ni", "2f", 0, 0.5, 0], ["Ni", "8r", 0.2484, 0.2484, 0.2528], ["Ga", "1c", 0.5, 0.5, 0]], "relaxed_in": "r²SCAN", "starting_structure": "a calculated one from the Alexandria database"}, "ground_state": {"method": "r²SCAN", "program": "dft", "energy_above_hull_meV_per_atom": 40, "magnetic_order": "ferrimagnetic"}, "notes_on_the_results": {"notes": ["The plasma frequency is 3.28 eV in the ab plane and 2.62 along c, with a root mean square of 3.07.", "The resistivity times λ is 12.9 × 10⁻¹⁶ Ω m² in the ab plane and 16.3 along c, with a harmonic mean of 13.8.", "The mean plasma frequency is 2.62 eV for the majority spin and 1.61 eV for the minority spin, which add in squares. In these sums the two spins have 0.13 and 0.92 states per eV and atom, with root-mean-square velocities of 4.58 and 1.08 × 10⁵ m/s. With one relaxation time, the current's spin polarisation is 45%, in favour of the majority spin."]}, "run_times": {"this_property": ["r²SCAN single point with band energies, 7 runs (16 atoms, 1,210 k-points, spin-polarised): from 46 s to 3.7 min (both of those: bands at 160 k-points) on 16 vCPUs, summing to 12 min.", "BoltzTraP2, band interpolation and Boltzmann transport, 3 runs (16 atoms): from 6 s (24 bands, 60 irreducible k-points) to 10 s (25 bands, 280 irreducible k-points) on 4 vCPUs (AMD EPYC), summing to 25 s.", "Together these used 3.2 vCPU-hours."]}}